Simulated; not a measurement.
{"reaction": "[Co(NH₃)(H₂O)₅]³⁺ + NH₃ ⇌ [Co(NH₃)₂(H₂O)₄]³⁺ + H₂O", "what": "Binding of NH₃, to give Co(III) with 2 × ammonia, at a net charge of +3", "ligand": {"name": "ammonia", "as_a_neutral_molecule": "NH₃", "SMILES_without_its_movable_protons,_and_with_its_donors_numbered": "[NH3:1]"}, "about": "An equilibrium in water at 25 °C and infinite dilution, of the sort that decides what wet etches, cleans and polishes dissolve and keep in solution. A complex here has one central atom, and is given in its lowest form found, with whatever number of bound waters that has. Ions and ligands are crossed to fill series, so many of these species would really precipitate, polymerise or react further, or form too slowly to be seen, and none of that is considered.", "series": ["Binding of NH₃, to give M(III) with 2 × ammonia, at a net charge of +3", "Binding of L, with a charge of 0, to give Co(III) with 2 × L, at a net charge of +3", "Binding of NH₃, to give Co(III) with n × ammonia, at a net charge of +3"], "method": {"solvent": "There are two models of the water, both inside a continuum. The fuller one gives each solute 12 explicit outer waters, beyond any that are bound to its centre. The other has no outer waters. The continuum has no hydrogen bonds, and hydrates small or highly charged ions too weakly, so without outer waters a reaction that neutralises charge is often too favourable by many powers of ten.", "structures": "The learned potential OrbMol-v2, with a cheap continuum and corrections from DFT, searched the number of bound waters, the donors, the protons' places, the shape and the conformation. The lowest forms were then relaxed in B3LYP-D4 by PySCF, in C-PCM water with SMD's radii, with def2-SVP on H to F, def2-TZVP on heavier atoms (less the main groups' f functions), and diffuse functions on N, chalcogens and halogens. They were ranked by their free energy in ωB97M-V, the main method, less 8 kJ/mol for each bound water, which is our estimate of its gain from outer waters. The lowest was given outer waters, as were any close second and any likely form with one or two more bound waters, which may last only among outer ones. The lowest of those was then taken, by that method and the potential's vibrations, or by DFT's own where those were in doubt. It's used in every method. The model with no outer waters uses the form from which that cluster was begun, which needn't be its own lowest. Except under its clusters, a species is described below as it is with no outer waters.", "outer_waters": "The learned potential searched about 250 arrangements of the outer waters on that form, and B3LYP-D4 relaxed the whole of the likeliest cluster in which the solute keeps its protons and ligands. Its vibrations are from one-sided differences of DFT's forces, less the potential's estimate of their anharmonic error. A solute X has the chemical potential of X(H₂O)₁₂, less that of (H₂O)₁₂ at a twelfth of the liquid's concentration. One minimum so stands for the liquid's many arrangements. Bound waters may come off as it relaxes, which leaves more than 12 outer ones, and those further ones are subtracted at water's own chemical potential. The solute's conformation isn't searched again among the waters, so it may keep an inner hydrogen bond that they would really open. A free ligand, or an ion with only water's ligands, usually has the mean of two or three independent searches. Any CCSD(T) value with outer waters is ωB97M-V's, plus what CCSD(T) changes in the reaction without them, in which each proton is for this counted as H₃O⁺ less H₂O. There is none if a species has another form among the waters.", "free_energies": "All methods share the terms for nuclear motion: a rigid rotor with B3LYP-D4's unscaled harmonic vibrations, from differences of its forces, with Grimme's free-rotor entropy for modes under about 100 cm⁻¹. Small imaginary wavenumbers, which waters' nearly free turns often give, count as real. The terms include the spin's multiplicity and the symmetry number, which for a complex and its clusters is that of its donors on the nearest ideal polyhedron, halved if it's chiral and its ligand isn't. A linear complex has the whole molecule's, if that is larger. Other forms, conformers and orbital degeneracy aren't counted. Solutes are at 1 mol/L, and water is the pure liquid.", "stand_ins": "So it searched again, with a closed-shell element standing in for the centre, for the forms of [Co(NH₃)(H₂O)₅]³⁺, and for the forms of [Co(NH₃)₂(H₂O)₄]³⁺. DFT relaxed both results with the real element, and the second was taken if it was clearly lower or a new form.", "energies": "Final energies are single points by PySCF, in the def2-TZVPD basis with density fitting, in SMD's continuum of water at 25 °C, with SMD18's radii for Br and I and at least 2 Å for each metal. Elements past Kr have def2's scalar-relativistic core potentials, and there is no other relativity, no spin–orbit coupling and no counterpoise correction. The second continuum is C-PCM, with 1.2 times the van der Waals radii (1.32 Å for H, and at least 2.4 Å for metals) and no surface tensions. The values in a vacuum are on the same structures. There most ions with two or more negative charges don't bind their last electrons, which only the basis holds in. CCSD(T) is a composite estimate of its basis limit in a vacuum, with ωB97M-V's solvation energy added: Hartree–Fock in quadruple zeta, MP2's correlation extrapolated from triple and quadruple zeta (both by PySCF), and Psi4's DLPNO-CCSD(T) less its local MP2 in triple zeta, with its normal cut-offs, but for a tight one on pairs and looser ones on triples. The bases are jun-cc-pV(n+d)Z for H, B to F and Al to Cl, cc-pwCVnZ for the d block, and aug-cc-pwCVnZ less its highest diffuse shell for the heavier p block, with core potentials from Cu on. The d block's outer cores and the heavier p block's d shells are correlated, and other cores are frozen. On 14 small reactions of ours, the local approximation was 0.014 eV (0.6% of their mean size) from canonical CCSD(T) on average, and at most 0.04 eV (3%), and bound every complex a little too weakly.", "water": "With outer waters, a water molecule's chemical potential is the step from (H₂O)₁₂ to (H₂O)₁₃, by the means of about 16 searches of each. Without them, it's that of one molecule in the continuum, at 55.34 mol/L.", "properties": "Charges, spins and Wiberg's bond orders are of ωB97M-V's orbitals in SMD, in intrinsic atomic orbitals that are built on the free atoms' Hartree–Fock orbitals. The frontier levels are that calculation's too, where the lowest empty one is often a diffuse state, and the dipole is about the centre of mass.", "tests": "Of 464 species that were searched again with twice the starts, 13 came out over 14 kJ/mol lower with outer waters, which is 2.5 powers of ten in a constant, and 13 as much higher. The largest fall was 25 kJ/mol. Of 925 searches of outer waters on ions that had several, 1 ended over 25 kJ/mol above their middle one, or the lower of two. Such a stray is left out, but wouldn't be noticed in a complex with a ligand, which nearly always has only one. In 189 reactions with no outer waters, ωB97M-V/def2-QZVPPD was 2.9 kJ/mol from the main method on average (4.2% of their free energies' mean size). In 189 reactions with no outer waters, ωB97M-V by Psi4 was 0.9 kJ/mol from the main method on average (1.3% of their free energies' mean size).", "runs": "The runs below include those on rival forms, whose warnings needn't apply to the forms that are used."}, "results": [{"model": "with 12 outer waters", "equation": "[Co(NH₃)(H₂O)₅]³⁺ + NH₃ ⇌ [Co(NH₃)₂(H₂O)₄]³⁺ + H₂O", "known_error": "Against 553 binding constants that were measured, or follow from measured constants, ωB97M-V's values with 12 outer waters were 2.5 powers of ten off on average (50% of their mean size), with a mean error of +1.8. The other methods' average misses were: PBE0-D3(BJ) 3.3, r²SCAN-D4 2.9, CCSD(T) 2.5 (on 131). Between like-charged cases that differ only in the ion or the ligand, the 2741 changes were off by 67% of their measured mean size, and 92% of the 1754 of a power of ten or more had the right sign. Within one oxidation state, the 2708 changes were off by 67% of their measured mean size, and 92% of the 1736 of a power of ten or more had the right sign. The check of ωB97M-V, whose marks were 2 powers of ten, 50% and 85%, was missed. For the 270 with a ligand that we class, like this one, as binding by one donor, the mean error was +0.3, with a standard deviation of 1.9. For the 2 with this ion, the mean error was +4.0. For the 23 with this ligand, the mean error was +1.3, with a standard deviation of 1.1. Too few have this case's charges to give an error for those.", "scatter": "Independent searches of one solute's outer waters scatter by about 6 kJ/mol, which here is a standard deviation of about 1.5 in the value.", "log₁₀ K of binding": {"ωB97M-V": 8.8, "PBE0-D3(BJ)": 8.8, "r²SCAN-D4": 8.1, "CCSD(T)": 9.8}, "agreement": "The 4 methods agree in sign, and span 1.7, or 19% of ωB97M-V's value. They share the structures and the model of the water, whose errors aren't in that spread."}, {"model": "with no outer waters", "equation": "[Co(NH₃)(H₂O)₅]³⁺ + NH₃ ⇌ [Co(NH₃)₂(H₂O)₄]³⁺ + H₂O", "known_error": "Against 553 binding constants that were measured, or follow from measured constants, ωB97M-V's values with no outer waters were 9.3 powers of ten off on average (185% of their mean size), with a mean error of +9.3. The other methods' average misses were: PBE0-D3(BJ) 10.0, r²SCAN-D4 10.1, LC-ωPBE-D3(BJ) 10.4, CCSD(T) 9.1 (on 188). Between like-charged cases that differ only in the ion or the ligand, the 2741 changes were off by 121% of their measured mean size, and 93% of the 1754 of a power of ten or more had the right sign. Within one oxidation state, the 2708 changes were off by 120% of their measured mean size, and 93% of the 1736 of a power of ten or more had the right sign. The check of ωB97M-V, whose marks were 2 powers of ten, 50% and 85%, was missed. For the 270 with a ligand that we class, like this one, as binding by one donor, the mean error was +6.9, with a standard deviation of 5.1. For the 2 with this ion, the mean error was +27.5. For the 23 with this ligand, the mean error was +3.0, with a standard deviation of 1.5. Too few have this case's charges to give an error for those.", "log₁₀ K of binding": {"ωB97M-V": 11.0, "PBE0-D3(BJ)": 12.0, "r²SCAN-D4": 11.3, "LC-ωPBE-D3(BJ)": 12.7, "CCSD(T)": 12.1}, "agreement": "The 5 methods agree in sign, and span 1.7, or 15% of ωB97M-V's value. They share the structures and the model of the water, whose errors aren't in that spread.", "in_another_continuum": {"ωB97M-V in C-PCM": 12.4}}], "free_energy's_parts_kJ_per_mol": {"ωB97M-V energy in a vacuum": -104.8, "ωB97M-V SMD solvation": 26.2, "B3LYP-D4 nuclear motion, with spin and symmetry": 15.8, "total with no outer waters": -62.8, "ωB97M-V change to the model with outer waters": 12.8, "total with 12 outer waters": -50.1}, "species": [{"species": "[Co(NH₃)(H₂O)₅]³⁺", "spin": "singlet", "spins_tried": ["singlet", "quintet"], "coordination_number": 6, "shape": "octahedral", "opposite_each_other": ["H₂O and H₂O", "H₂O and H₂O", "H₂O and NH₃"], "bonds_to_the_centre": [{"donor": "NH₃", "B3LYP-D4_lengths_Å": [1.915], "ωB97M-V_bond_orders": [0.54]}, {"donor": "H₂O", "B3LYP-D4_lengths_Å": [1.917, 1.92, 1.921, 1.923, 1.955], "ωB97M-V_bond_orders": [0.35, 0.35, 0.35, 0.35, 0.29]}], "ωB97M-V_charges_e": {"Co": 1.49, "NH₃": 0.38, "H₂O, on average": 0.23}, "most_positive_proton": {"on": "O", "ωB97M-V_charge_e": 0.46, "B3LYP-D4_bond_length_Å": 0.976}, "ωB97M-V_levels_eV": {"highest filled": -13.021, "lowest empty": -1.366}, "ωB97M-V_dipole_D": 5.36, "ωB97M-V_SMD_solvation_energy_kJ_per_mol": -2020.3, "CCSD_T1_diagnostic": 0.0259, "B3LYP-D4_zero_point_energy_kJ_per_mol": 451.3, "symmetry_number": 4, "searched": {"relaxations by the learned potential": 792, "constitutions ranked by DFT": 15, "forms that DFT began to relax": 21}, "other_forms": [{"form": "[Co(NH₃)(H₂O)₅]³⁺", "spin": "quintet", "shape": "octahedral", "donors": {"NH₃": 1, "H₂O": 5}, "free_energy_above_it_with_no_outer_waters_kJ_per_mol": {"ωB97M-V": 61.1, "PBE0-D3(BJ)": 23.1, "r²SCAN-D4": 58.1, "LC-ωPBE-D3(BJ)": 61.4}}], "its_clusters_with_outer_waters": [{"hydrogen_bonds_given_to_the_outer_waters": 10, "hydrogen_bonds_taken_from_them": 1, "ωB97M-V_charge_on_them_e": 0.88, "B3LYP-D4_bonds_to_the_centre_Å": {"NH₃": [1.929], "H₂O": [1.91, 1.921, 1.923, 1.937, 1.94]}, "ωB97M-V_chemical_potential_less_that_with_no_outer_waters_kJ_per_mol": -90.5}]}, {"species": "NH₃", "spin": "singlet", "most_positive_proton": {"on": "N", "ωB97M-V_charge_e": 0.304, "B3LYP-D4_bond_length_Å": 1.023}, "ωB97M-V_most_negative_donor's_charge_e": -0.91, "ωB97M-V_levels_eV": {"highest filled": -10.225, "lowest empty": 1.528}, "ωB97M-V_dipole_D": 2.06, "ωB97M-V_SMD_solvation_energy_kJ_per_mol": -13.8, "CCSD_T1_diagnostic": 0.0081, "B3LYP-D4_zero_point_energy_kJ_per_mol": 88.7, "symmetry_number": 3, "searched": {"relaxations by the learned potential": 88, "constitutions ranked by DFT": 1, "forms that DFT began to relax": 1}, "its_clusters_with_outer_waters": [{"hydrogen_bonds_given_to_the_outer_waters": 0, "hydrogen_bonds_taken_from_them": 1, "ωB97M-V_charge_on_them_e": -0.11, "ωB97M-V_chemical_potential_less_that_with_no_outer_waters_kJ_per_mol": 13.4}, {"hydrogen_bonds_given_to_the_outer_waters": 0, "hydrogen_bonds_taken_from_them": 1, "ωB97M-V_charge_on_them_e": -0.12, "ωB97M-V_chemical_potential_less_that_with_no_outer_waters_kJ_per_mol": 7.4}, {"hydrogen_bonds_given_to_the_outer_waters": 1, "hydrogen_bonds_taken_from_them": 1, "ωB97M-V_charge_on_them_e": -0.1, "ωB97M-V_chemical_potential_less_that_with_no_outer_waters_kJ_per_mol": 12.0}]}, {"species": "[Co(NH₃)₂(H₂O)₄]³⁺", "spin": "singlet", "spins_tried": ["singlet", "quintet"], "coordination_number": 6, "shape": "octahedral", "opposite_each_other": ["H₂O and H₂O", "H₂O and NH₃", "H₂O and NH₃"], "bonds_to_the_centre": [{"donor": "NH₃", "B3LYP-D4_lengths_Å": [1.919, 1.921], "ωB97M-V_bond_orders": [0.52, 0.52]}, {"donor": "H₂O", "B3LYP-D4_lengths_Å": [1.928, 1.929, 1.964, 1.967], "ωB97M-V_bond_orders": [0.34, 0.34, 0.28, 0.28]}], "ωB97M-V_charges_e": {"Co": 1.44, "NH₃, on average": 0.36, "H₂O, on average": 0.21}, "most_positive_proton": {"on": "O", "ωB97M-V_charge_e": 0.457, "B3LYP-D4_bond_length_Å": 0.976}, "ωB97M-V_levels_eV": {"highest filled": -12.877, "lowest empty": -1.021}, "ωB97M-V_dipole_D": 3.41, "ωB97M-V_SMD_solvation_energy_kJ_per_mol": -1977.1, "CCSD_T1_diagnostic": 0.0271, "B3LYP-D4_zero_point_energy_kJ_per_mol": 490.5, "symmetry_number": 2, "searched": {"relaxations by the learned potential": 1056, "constitutions ranked by DFT": 26, "forms that DFT began to relax": 36}, "other_forms": [{"form": "[Co(NH₃)₂(H₂O)₄]³⁺", "spin": "singlet", "shape": "octahedral", "donors": {"NH₃": 2, "H₂O": 4}, "free_energy_above_it_with_no_outer_waters_kJ_per_mol": {"ωB97M-V": -4.7, "PBE0-D3(BJ)": -4.7, "r²SCAN-D4": -4.6, "LC-ωPBE-D3(BJ)": -4.8}}], "B3LYP-D4_harmonic_wavenumbers_cm⁻¹": "90 100 115 153 182 195 223 236 248 261 297 299 312 315 336 413 424 452 500 528 543 587 615 669 725 785 806 822 828 853 865 926 962 1309 1331 1570 1572 1576 1582 1617 1634 1638 1655 3424 3429 3537 3538 3538 3542 3687 3692 3702 3708 3757 3758 3771 3776", "B3LYP-D4_atoms_Å": "Co 0.000 0.000 0.000; N -1.331 -0.477 -1.298; H -1.092 -0.128 -2.233; H -1.453 -1.494 -1.362; H -2.232 -0.067 -1.029; N 1.308 -1.007 -0.982; H 2.226 -0.966 -0.526; H 1.039 -1.995 -1.043; H 1.418 -0.645 -1.935; O 1.336 0.423 1.380; O 0.453 1.550 -1.055; O -1.362 1.028 0.972; O -0.414 -1.597 0.999; H 1.003 1.019 2.074; H 2.182 0.808 1.084; H -0.267 2.198 -1.169; H 1.210 2.056 -0.706; H -1.138 1.970 1.088; H -1.569 0.692 1.863; H 0.176 -1.699 1.769; H -1.323 -1.660 1.347", "its_clusters_with_outer_waters": [{"hydrogen_bonds_given_to_the_outer_waters": 12, "hydrogen_bonds_taken_from_them": 2, "ωB97M-V_charge_on_them_e": 0.78, "B3LYP-D4_bonds_to_the_centre_Å": {"NH₃": [1.932, 1.938], "H₂O": [1.925, 1.93, 1.965, 1.965]}, "ωB97M-V_chemical_potential_less_that_with_no_outer_waters_kJ_per_mol": -75.8}], "the_first_cluster's_B3LYP-D4_atoms_Å": "Co 0.000 0.000 0.000; N -1.467 -0.676 -1.070; H -1.612 -0.095 -1.905; H -1.338 -1.656 -1.357; H -2.330 -0.636 -0.522; N 1.100 -1.520 -0.458; H 1.758 -1.741 0.299; H 0.540 -2.361 -0.657; H 1.647 -1.300 -1.295; O 1.467 0.741 1.078; O 0.701 0.906 -1.553; O -1.102 1.564 0.445; O -0.705 -1.016 1.475; H 1.147 1.171 1.929; H 2.102 0.037 1.385; H -0.015 1.258 -2.165; H 1.307 1.657 -1.327; H -0.689 2.444 0.210; H -1.351 1.648 1.404; H -0.169 -1.003 2.318; H -1.647 -0.793 1.715; O 2.857 -1.349 1.994; H 2.275 -1.399 2.786; H 3.763 -1.252 2.325; O -3.243 -0.371 2.037; H -3.648 0.132 1.288; H -3.889 -1.040 2.313; O 2.331 2.819 -0.568; H 3.225 3.042 -0.871; H 2.427 2.211 0.193; O -2.117 3.973 -2.060; H -1.416 4.068 -1.377; H -2.945 3.894 -1.562; O -1.332 1.589 -3.050; H -1.680 2.472 -2.752; H -1.186 1.663 -4.005; O 0.720 1.676 3.424; H -0.243 1.873 3.412; H 1.184 2.442 3.842; O -1.974 1.841 3.001; H -2.555 1.049 2.935; H -2.565 2.602 3.100; O 2.124 3.719 4.578; H 1.636 4.214 5.255; H 2.424 4.395 3.949; O -0.100 3.961 -0.150; H -0.119 4.584 0.592; H 0.850 3.765 -0.321; O -3.919 1.385 0.031; H -2.967 1.599 -0.044; H -4.172 1.060 -0.846; O -0.843 -3.572 -1.334; H -0.648 -4.114 -2.114; H -1.297 -4.170 -0.720; O 0.763 -1.001 3.711; H 0.796 -0.023 3.856; H 0.397 -1.394 4.518"}], "run_times": ["a search by a learned potential (OrbMol-v2, with a cheap continuum), with single points by B3LYP-D4 in C-PCM water in PySCF, 8 runs (3 to 24 atoms): 18 to 361 s each on 8 vCPUs (AMD EPYC, Intel Xeon).", "relaxation of the likeliest forms by B3LYP-D4 in C-PCM water, in PySCF, 9 runs (20 to 24 atoms): 280 to 1,622 s each on 8 vCPUs (AMD EPYC, Intel Xeon).", "a search by a learned potential (OrbMol-v2, with a cheap continuum), with single points and forces by B3LYP-D4 in C-PCM water in PySCF, 4 runs (20 to 24 atoms): 164 to 340 s each on 8 vCPUs (AMD EPYC, Intel Xeon).", "a search by a learned potential (OrbMol-v2, with a cheap continuum and a closed-shell stand-in for the centre), with single points and forces by B3LYP-D4 in C-PCM water in PySCF, 2 runs (20 to 21 atoms): 232 to 400 s each on 8 vCPUs (AMD EPYC).", "relaxation of the likeliest forms by B3LYP-D4 in C-PCM water, in PySCF, 2 runs (3 to 4 atoms): 17 to 23 s each on 4 vCPUs (AMD EPYC).", "vibrations by B3LYP-D4 in C-PCM water, in PySCF, 2 runs (3 to 4 atoms): 5 to 7 s each on 4 vCPUs (AMD EPYC).", "def2-TZVPD single points in PySCF, in four functionals in SMD water, and in ωB97M-V also in C-PCM and a vacuum, 17 runs (3 to 24 atoms): 11 to 984 s each on 4 vCPUs (AMD EPYC, Intel Xeon).", "vibrations by B3LYP-D4 in C-PCM water, in PySCF, 4 runs (20 to 21 atoms): 290 to 396 s each on 16 vCPUs (AMD EPYC, Intel Xeon).", "a search of outer waters by a learned potential (OrbMol-v2, with a cheap continuum), 6 runs (40 to 57 atoms): 514 to 1,259 s each on 32 vCPUs (AMD EPYC).", "relaxation with outer waters by B3LYP-D4 in C-PCM water, in PySCF, 6 runs (40 to 57 atoms): 252 to 1,492 s each on 16 vCPUs (AMD EPYC).", "vibrations with outer waters by B3LYP-D4 in C-PCM water, in PySCF, 7 runs (40 to 57 atoms): 763 to 3,020 s each on 32 vCPUs (AMD EPYC, Intel Xeon).", "def2-TZVPD single points in PySCF, in three functionals in SMD water, 3 runs (56 to 57 atoms): 1,340 to 1,730 s each on 16 vCPUs (AMD EPYC, Intel Xeon).", "def2-TZVPD single points in PySCF, in three functionals in SMD water, 3 runs (40 atoms): 663 to 699 s each on 8 vCPUs (AMD EPYC)."]}